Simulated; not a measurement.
{"formula": "Mn3Fe2Ge3", "space_group": "P6_3/mcm", "property": "phonon spectrum", "method": {"name": "harmonic phonons by finite displacements in r²SCAN", "program": "The DFT code for the forces and phonopy 4.13 for the interpolation, with our own scripts for the force constants and sums", "known_error": "In our tests on crystals that r²SCAN makes magnetic metals, the highest optical frequency at Γ, without any longitudinal shift, was typically 4% from the measured one and at worst 19% (12 crystals), but it gave a stable ferromagnet (hcp Co) a large imaginary mode in two programs."}, "notes": ["The force constants are from frozen waves at 6 distinct wavevectors, on a superlattice that is at least 14 Å across.", "The electrons are smeared by 0.15 eV, which weakens any anomaly that comes from the Fermi surface.", "The sums over the modes are given whether or not the crystal survives to each temperature, and leave out anharmonicity, thermal expansion, the electrons' part and the spins' part.", "The k-points can move a metal's low modes far: in our tests a denser mesh raised one by half in one metal, and made a large imaginary one real in another.", "An instability that the Fermi surface causes between the calculated wavevectors could be missed, as could a weak one to a uniform strain.", "The Debye temperature is that of a Debye spectrum with the same mean frequency, and can lie far from the usual one, which rests on the sound waves.", "The dispersion's lines are in the reciprocal axes of the conventional cell, and run from Γ up to the wave that doubles the primitive cell. A point with * is interpolated, which is least sure for the lowest branches, and can make a real mode imaginary.", "The remaining notes are on the crystal's structure and ground state.", "r²SCAN puts the magnetic metals Cr, Fe and Co too low in energy beside many of their compounds, so one that has been made can seem unstable, most of all where that element is among its competing phases.", "r²SCAN can give a metal moments that are too large, or that the real one lacks, and can choose the wrong order.", "r²SCAN's large moments on Mn made several metals' volumes over 5% too large in our tests."], "values": {"has_imaginary_modes": false, "highest_frequency_cm-1": 318, "optical_frequencies_at_gamma_cm-1": [87, 87, 96, 96, 110, 110, 110, 120, 126, 128, 133, 133, 133, 143, 150, 153, 153, 177, 177, 178, 178, 180, 180, 181, 181, 184, 204, 204, 219, 230, 233, 233, 241, 241, 243, 258, 258, 266, 281, 281, 285, 285, 285, 302, 318], "frequencies_at_zone_boundary_cm-1": {"M": [49, 53, 74, 81, 90, 92, 94, 101, 103, 106, 107, 115, 117, 137, 139, 140, 151, 156, 160, 163, 179, 179, 180, 183, 188, 192, 193, 195, 195, 198, 201, 208, 220, 223, 231, 232, 235, 237, 237, 247, 269, 282, 282, 287, 291, 293, 309, 311], "A": [84, 84, 84, 84, 112, 112, 122, 122, 122, 122, 132, 132, 140, 140, 150, 150, 150, 150, 163, 163, 163, 163, 168, 168, 174, 174, 174, 174, 213, 213, 213, 213, 238, 238, 247, 247, 252, 252, 252, 252, 258, 258, 283, 283, 283, 283, 290, 290], "L": [87, 87, 94, 94, 102, 102, 115, 115, 127, 127, 138, 138, 144, 144, 147, 147, 156, 156, 159, 159, 164, 164, 167, 167, 181, 181, 193, 193, 206, 206, 211, 211, 216, 216, 237, 237, 242, 242, 257, 257, 264, 264, 285, 285, 286, 286, 289, 289]}, "dispersion_cm-1": {"(ζ, 0, 0)": {"ζ = 0": [0, 0, 0, 87, 87, 96, 96, 110, 110, 110, 120, 126, 128, 133, 133, 133, 143, 150, 153, 153, 177, 177, 178, 178, 180, 180, 181, 181, 184, 204, 204, 219, 230, 233, 233, 241, 241, 243, 257, 257, 266, 281, 281, 285, 285, 285, 302, 318], "ζ = 1/4*": [29, 32, 65, 86, 90, 92, 92, 98, 110, 111, 114, 118, 124, 127, 135, 140, 142, 145, 161, 170, 172, 173, 179, 180, 183, 186, 189, 197, 201, 201, 204, 218, 220, 221, 230, 233, 233, 234, 252, 258, 273, 279, 280, 286, 288, 291, 306, 315], "ζ = 1/2": [49, 53, 74, 81, 90, 92, 94, 101, 103, 106, 107, 115, 117, 137, 139, 140, 151, 156, 160, 163, 179, 179, 180, 183, 188, 192, 193, 195, 195, 198, 201, 208, 220, 223, 231, 232, 235, 237, 237, 247, 269, 282, 282, 287, 291, 293, 309, 311]}, "(ζ, ζ, 0)": {"ζ = 0": [0, 0, 0, 87, 87, 96, 96, 110, 110, 110, 120, 126, 128, 133, 133, 133, 143, 150, 153, 153, 177, 177, 178, 178, 180, 180, 181, 181, 184, 204, 204, 219, 230, 233, 233, 241, 241, 243, 257, 257, 266, 281, 281, 285, 285, 285, 302, 318], "ζ = 1/3*": [63, 66, 66, 69, 69, 85, 102, 102, 102, 106, 106, 139, 139, 139, 143, 143, 147, 150, 153, 153, 180, 180, 180, 183, 189, 189, 189, 192, 192, 202, 211, 211, 211, 217, 227, 227, 237, 239, 247, 247, 272, 281, 281, 287, 287, 296, 310, 310], "ζ = 1/2": [49, 53, 74, 81, 90, 92, 94, 101, 103, 106, 107, 115, 117, 137, 139, 140, 151, 156, 160, 163, 179, 179, 180, 183, 188, 192, 193, 195, 195, 198, 201, 208, 220, 223, 231, 232, 235, 237, 237, 247, 269, 282, 282, 287, 291, 293, 309, 311]}, "(0, 0, ζ)": {"ζ = 0": [0, 0, 0, 87, 87, 96, 96, 110, 110, 110, 120, 126, 128, 133, 133, 133, 143, 150, 153, 153, 177, 177, 178, 178, 180, 180, 181, 181, 184, 204, 204, 219, 230, 233, 233, 241, 241, 243, 257, 257, 266, 281, 281, 285, 285, 285, 302, 318], "ζ = 1/4": [44, 44, 92, 102, 102, 104, 104, 108, 112, 112, 120, 128, 129, 132, 132, 139, 147, 156, 156, 160, 160, 172, 172, 181, 181, 184, 186, 186, 198, 198, 198, 207, 227, 227, 233, 243, 245, 245, 257, 257, 264, 281, 281, 285, 285, 286, 289, 309], "ζ = 1/2": [84, 84, 84, 84, 112, 112, 122, 122, 122, 122, 132, 132, 140, 140, 150, 150, 150, 150, 163, 163, 163, 163, 168, 168, 174, 174, 174, 174, 213, 213, 213, 213, 238, 238, 247, 247, 252, 252, 252, 252, 258, 258, 283, 283, 283, 283, 290, 290]}}, "density_of_states": {"bin_width_cm-1": 20, "percent_of_modes": [0, 0, 1, 2, 7, 10, 8, 10, 10, 11, 8, 10, 5, 3, 11, 2]}, "mean_frequency_cm-1": 183, "mean_frequency_by_element_cm-1": {"Mn": 170, "Fe": 203, "Ge": 185}, "debye_temperature_of_the_mean_frequency_K": 352, "widest_gap_cm-1": 0, "zero_point_energy_meV_per_atom": 34.1, "vibrational_free_energy_meV_per_atom": {"50 K": 34, "100 K": 31, "200 K": 15, "298 K": -13, "600 K": -138, "1000 K": -363}, "vibrational_entropy_J_per_K_mol_atoms": {"50 K": 2.3, "100 K": 9.1, "200 K": 21.9, "298 K": 30.8, "600 K": 47.6, "1000 K": 60.2}, "isochoric_heat_capacity_J_per_K_mol_atoms": {"50 K": 5.6, "100 K": 14.6, "200 K": 21.4, "298 K": 23.2, "600 K": 24.5, "1000 K": 24.8}, "isochoric_specific_heat_at_298_K_J_per_g_K": 0.376, "mean_on_site_force_constant_N_per_m": {"Mn": 107, "Fe": 147, "Ge": 166}, "rms_displacement_along_one_axis_at_298_K_Å": {"Mn": 0.09, "Fe": 0.076, "Ge": 0.077}, "rms_displacement_along_one_axis_at_0_K_Å": {"Mn": 0.046, "Fe": 0.041, "Ge": 0.039}, "rms_displacement_by_axis_at_298_K_Å": {"Mn": {"c": 0.091, "perpendicular to c": 0.09}, "Fe": {"c": 0.066, "perpendicular to c": 0.08}, "Ge": {"c": 0.081, "perpendicular to c": 0.074}}}, "structure": {"cell": {"a": 7.183, "c": 4.895}, "sites": [["Mn", "6g", 0.2432, 0, 0.25], ["Fe", "4d", "1/3", "2/3", 0], ["Ge", "6g", 0.6061, 0, 0.25]], "relaxed_in": "r²SCAN", "starting_structure": "a calculated one from the Alexandria database"}, "ground_state": {"method": "r²SCAN", "program": "dft", "energy_above_hull_meV_per_atom": 15, "magnetic_order": "ferromagnetic"}, "notes_on_the_results": {"notes": ["The zone's boundary is listed only where a wave doubles the cell. The softest mode there has 43% of its kinetic energy on Mn, 35% on Ge and 21% on Fe, and moves the atoms mostly perpendicular to c. Mn moves furthest.", "The spectrum has no gap wider than 6 cm⁻¹.", "The forces are those of its calculated ferromagnetic order at 0 K."]}, "run_times": {"this_property": ["r²SCAN single point, 25 runs (spin-polarised): from 19 s (16 atoms, 576 k-points) to 7.7 min (32 atoms, 288 k-points) on 16 vCPUs (AMD EPYC), summing to 2.2 h.", "r²SCAN single point, 10 runs (64 atoms, 144 k-points, spin-polarised): 7.8 to 17 min each on 32 vCPUs, summing to 1.7 h.", "phonopy, phonon spectrum and thermal properties from given force constants (16 atoms): 2 s on 4 vCPUs (Intel Xeon).", "phonopy, phonon density of states from given force constants (16 atoms): 2 s on 4 vCPUs (Intel Xeon).", "phonopy, phonon dispersion from given force constants (16 atoms): 2 s on 4 vCPUs (Intel Xeon).", "Together these used 90 vCPU-hours."]}}